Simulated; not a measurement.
{"what": "Modifying a surface, as before an etch: added Br, on bare Ag(111)", "coverage": "1 Br atom in the cell, which is 1.2 per nm², or 1/12 for each (1×1) cell of the unreconstructed face", "series": "The coverage changes, through 1, 3, 4, 6, 9 and 12 in the cell.", "method": "Plane-wave PAW DFT in our DFT code, with a smooth cutoff centred on 570 eV, a shifted 4×4 mesh, a dipole correction, and Gaussian smearing of 0.2 eV, extrapolated to zero. Slabs and gases were relaxed in r²SCAN+rVV10. RPBE and rev-vdW-DF2 are single points on the r²SCAN+rVV10 structures and lattice, and of those only rev-vdW-DF2 has dispersion. The cell keeps the untreated lattice, so a modified layer can be strained. Energies have no zero-point, thermal or spin–orbit terms, and none is a barrier. Each slab's energy had a search for lower electronic states, spin-polarised ones included. Each gas is the lowest of a few shapes, in each functional's own lowest spin, which needn't be the measured ground state.", "starting_surface": "Ag₆₀, over 86.3 Å². The slab was cut from the bulk crystal, with 5 atomic layers. The lowest 2 are held at the bulk's places.", "search": "Basin hopping with short anneals, on the learned potentials PET-MAD-XS and PET-MAD-S (1.6), which have no spin, tried 8,408 structures, with the added atoms on the surface, in its bonds and beneath it. The lowest structures with other added elements were also tried here, first on a learned potential. The surface's own atoms could move, but none was added or lost. A structure didn't count if a molecule had come off, if two like added atoms had bonded, if one lay among the held atoms, or if it stood over 6 Å above the starting top. DFT calculated 3 of them and relaxed 3, with PET-MAD-S choosing the optimiser's steps. DFT ranked them without spin, apart from the few that had a search for lower states. The lowest in this cell needn't be the real surface's form, nor one that it can reach.", "known_errors": "This kind's check against measurements passed for structures, and missed for energies and levels. In r²SCAN+rVV10, 25 bond lengths of adatoms on metals, Si and Ge were off by a mean 1.3% (0.03 Å), and the commonest site was right in all 30 layers, though for I on Ni(100) the lowest structure was a rebuilt one, and not the measured overlayer. It overbound H, O, Cl and I on metals by a mean 12% of the bond to the free atom (0.41 eV in 14 cases, against a mark of 8%), and by 28% in the four with a halogen. On those 14, rev-vdW-DF2 erred by 12% and RPBE by 5%. They take the lowest calculated coverage, which can be below the measured one. In r²SCAN+rVV10, eight changes of a work function, ionisation energy or electron affinity were off by a mean 38% (0.51 eV, against a mark of 25%), and 11 of 12 measured signs were right. The largest error was 87% (2.6 eV), for O on diamond, where the search found a rebuilt layer that the real surface needn't have. Against nine measured enthalpies of reactions among main-group gases, the bare electronic energies were off by a mean 2% (0.16 eV) in r²SCAN+rVV10, 8% in RPBE, 5% in rev-vdW-DF2 and 2% in HSE06. Against four of tungsten's fluorides, which also lack spin–orbit coupling, r²SCAN+rVV10 overbound by a mean 7% (0.9 eV). Removal energies haven't been checked against measurements, and aren't etch rates. They can jump by several eV between coverages, with how well the hole heals. Of about 1,600 whose remaining atoms another calculation also reached, a fifth were over 10% lower with the rest in its lowest known form. RPBE's removal energies can be far below the others'. In one test each on Si, TiN and HfO₂, relaxing the slabs in RPBE at its own volume raised them by 1, 5 and 19% (up to 0.65 eV), which closed under a fifth of that difference. A second search, twice as hard and from another seed, ended over 0.05 eV a cell above or below the first in 3 of 78 plain overlayers, and in 33 of 76 rebuilt layers. Those 33 differed by a median 3% of the mean reaction energy (0.04 eV), and four by over 10%. On the same structures and one k-point, VASP differed from our DFT code by a mean 0.7% in both 173 reaction energies (0.01 eV) and 100 removal energies (0.03 eV). ", "lowest_structure_in_r²SCAN+rVV10": "The added atoms lie on the surface, and break none of its back bonds.", "reaction_energies_eV (negative is downhill)": [{"reaction": "1/2 Br₂(g) → Br(surface)", "mean_from_the_starting_surface": {"r²SCAN+rVV10": -1.96, "rev-vdW-DF2": -1.58}, "methods_on_its_sign": "they agree"}, {"reaction": "Br(g) → Br(surface)", "mean_from_the_starting_surface": {"r²SCAN+rVV10": -3.13, "rev-vdW-DF2": -2.82}, "methods_on_its_sign": "they agree"}, {"reaction": "HBr(g) → Br(surface) + 1/2 H₂(g)", "mean_from_the_starting_surface": {"r²SCAN+rVV10": -1.44, "rev-vdW-DF2": -1.14}, "methods_on_its_sign": "they agree"}], "taking_off_an_atom": {"about": "The energy to take one atom of the surface into the gas, alone or with ligands from within 5 Å. PET-MAD-S ranked up to 12 unlike atoms that have enough within that reach, mostly with only their own and the nearest others, and DFT relaxed what the easiest of those left behind. That had no further search, so each value is an upper bound on its reaction's energy in this cell. A lone atom was taken from a modified site. Bonds and moves are net changes, since a like atom can drop into the hole. Only these products were tried.", "from_this_surface": [{"leaves_as": "Ag(g)", "its_unpaired_electrons_in_r²SCAN+rVV10": 1, "energy_eV": {"r²SCAN+rVV10": 3.59, "RPBE": 2.3, "rev-vdW-DF2": 3.14}, "methods_on_the_sign": "they agree", "bonds_cut": {"Ag–Ag": 9, "Ag–Br": 1}, "net_bonds_gained_by_the_rest": {"Ag–Br": 2}, "atoms_tried": 1, "largest_move_of_the_rest_Å": 1.78}, {"leaves_as": "AgBr(g)", "its_unpaired_electrons_in_r²SCAN+rVV10": 0, "energy_eV": {"r²SCAN+rVV10": 3.96, "RPBE": 2.05, "rev-vdW-DF2": 3.33}, "methods_on_the_sign": "they agree", "bonds_cut": {"Ag–Ag": 9, "Ag–Br": 2}, "its_ligands": "It had 1 of its 1 ligand already.", "atoms_tried": 3, "largest_move_of_the_rest_Å": 0.08}], "from_the_starting_surface": [{"leaves_as": "Ag(g)", "its_unpaired_electrons_in_r²SCAN+rVV10": 1, "energy_eV": {"r²SCAN+rVV10": 3.88, "RPBE": 2.57, "rev-vdW-DF2": 3.41}, "methods_on_the_sign": "they agree", "bonds_cut": {"Ag–Ag": 9}, "atoms_tried": 1, "largest_move_of_the_rest_Å": 0.06}]}, "the_modified_layer": {"about": "All in r²SCAN+rVV10, as means over each group. For the surface's own atoms, two numbers are the values before and after the modification. Bonds are judged by distance. A back bond joins two of the starting surface's atoms, other than H and terminal groups, and counts as broken once it's 25% longer or another atom has gone into it. ICOHP (more negative for a stronger covalent bond, and not a bond energy) and the bond order ICOBI come from our DFT code's own, still provisional projection, and compare only between bonds of the same elements. Bader's charges are left out where their basins are in doubt. Löwdin's depend on the projection, and show only trends.", "added_atoms": [{"atoms": "1 Br, bonded to 3 Ag, in an fcc hollow", "height_over_those_Å": 2.13, "Bader_charge_e": -0.47, "Löwdin_charge_e": -0.5, "Br–Ag": {"length_Å": 2.745, "ICOHP_eV": -0.88, "ICOBI": 0.15}}], "lowest_and_highest_added_atom_over_the_starting_top_Å": [2.13, 2.13], "mean_distance_to_the_nearest_like_added_atom_Å": {"Br": 9.99}, "the_surface's_atoms": [{"atoms": "3 Ag, bonded to 1 Br of the added atoms", "rise_Å": 0.01, "Bader_charge_e": [-0.02, 0.1], "change_of_Löwdin_charge_e": 0.14, "back_bonds_an_atom": {"before": 9.0, "kept": 9.0}, "kept_back_bonds": {"to": "Ag", "length_Å": [2.881, 2.902], "ICOHP_eV": [-0.62, -0.58], "ICOBI": [0.1, 0.091]}}], "broken_back_bonds_in_the_cell": 0}, "levels_eV": {"work_function_before_and_after": {"r²SCAN+rVV10": [4.5, 4.83], "RPBE": [4.26, 4.59], "rev-vdW-DF2": [4.74, 5.02]}, "its_change": {"r²SCAN+rVV10": 0.32, "RPBE": 0.33, "rev-vdW-DF2": 0.28}}, "other_structures": {"others_that_r²SCAN+rVV10_relaxed_to_within_0.01_to_0.2_eV_a_cell": 1, "some_with_other_sites_or_bonds (which needn't be the next lowest)": [{"r²SCAN+rVV10_energy_above_this_one_eV_a_cell": 0.0, "added_atoms": "1 Br bonded to 3 Ag, in an hcp hollow. Broken bonds of the surface's own: 0."}, {"r²SCAN+rVV10_energy_above_this_one_eV_a_cell": 0.06, "added_atoms": "1 Br bonded to 3 Ag. Broken bonds of the surface's own: 20. New ones: 20."}]}, "structure": {"about": "Relaxed in r²SCAN+rVV10, in Cartesian Å, and without its 36 deepest atoms.", "cell": [[9.985, 0.0, 0.0], [-4.993, 8.648, 0.0], [0.0, 0.0, 29.0]], "added": ["Br 7.47 1.41 13.53"], "others": ["Ag 1.62 8.57 11.40", "Ag 6.61 2.92 11.40", "Ag -0.78 1.42 11.40", "Ag 1.65 5.73 11.37", "Ag -0.86 7.18 11.37", "Ag 1.66 2.87 11.37", "Ag 6.64 5.76 11.37", "Ag -3.33 8.61 11.36", "Ag 4.13 4.31 11.36", "Ag -0.83 4.32 11.35", "Ag 4.12 1.42 11.35", "Ag 4.16 7.16 11.35", "Ag 0.83 7.20 9.05", "Ag 5.82 1.42 9.05", "Ag 3.31 8.63 9.05", "Ag 5.82 4.28 9.05", "Ag 8.30 2.85 9.05", "Ag 0.80 1.42 9.05", "Ag 0.82 4.30 9.02", "Ag -1.68 5.74 9.02", "Ag 5.81 7.19 9.02", "Ag 3.32 2.86 9.02", "Ag -1.67 8.62 9.01", "Ag 3.31 5.74 9.01"]}, "run_times": ["r²SCAN+rVV10 relaxation of the starting surface in our DFT code, with other functionals' single points (60 atoms): 1,035 s on 16 vCPUs (AMD EPYC).", "r²SCAN+rVV10 relaxations of a gas in our DFT code, with other functionals' single points, 6 runs (1 to 2 atoms): 29 to 625 s each on 8 vCPUs (AMD EPYC).", "relaxations with the treatment undone, on the learned potential PET-MAD-S (1.6): 23 s on 32 vCPUs (AMD EPYC 9755).", "r²SCAN+rVV10 relaxations of the surfaces that products leave behind, in our DFT code, with other functionals' single points, 2 runs (59 to 60 atoms): 558 to 1,919 s each on 32 vCPUs (AMD EPYC, Intel Xeon).", "basin hopping on the learned potentials PET-MAD-XS and PET-MAD-S (1.6), 2 runs (61 atoms): 492 to 651 s each on 16 vCPUs (AMD EPYC, Intel Xeon).", "r²SCAN+rVV10 relaxations of a coverage's candidates in our DFT code, with other functionals' single points (61 atoms): 1,878 s on 32 vCPUs (AMD EPYC).", "relaxations with a learned potential, and not DFT, 2 runs (61 atoms): 1 s each on one shared H100."]}